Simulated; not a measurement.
{"formula": "SmCu2O4", "space_group": "C2/c", "property": "band gap", "method": {"name": "HSE06, without phonons or spin–orbit coupling", "program": "our DFT code", "known_error": "In our tests on nine magnetic oxides of copper, HSE06's gap was always wider than the measured one, by 1.4 eV on average."}, "notes": ["HSE06's band edges were sought on its k-mesh, at points where the ground state's bands lie at or near their edges, and where its own levels pointed to a narrower gap. So a place that symmetry doesn't fix is usually taken from those bands, and is only rough.", "Real 4f levels can lie within the gap, and absorb light below it.", "HSE06 can hold up moments and open a false gap in a compound of more than divalent copper that is really a metal.", "Coordinates of k are in the reciprocal axes of the conventional cell.", "The remaining notes are on the crystal's structure and ground state.", "Sm is calculated as trivalent, with its 4f electrons held in the core, so their moment and levels are left out. Its PAW file is pslibrary's, regenerated with an added f projector that was set by agreement with VASP.", "Sm's empty 4f level may really lie below the conduction band, and narrow the gap.", "r²SCAN can choose the wrong magnetic order, or give one to a crystal that really has none."], "values": {"band_gap_eV": 1.85, "gap_type": "indirect", "valence_top_at": "near k = (0.37, 0.71, −0.14)", "conduction_bottom_at": "zone-boundary point k = (0, 1, 0)", "least_direct_gap_eV": 1.89, "least_direct_gap_at": "zone-boundary point k = (0, 1, 0)", "sizes_of_the_largest_moments_within_atomic_spheres_μB": {"Cu": 0.7}}, "structure": {"cell": {"a": 7.978, "b": 9.636, "c": 5.692, "beta": 133.78}, "sites": [["Sm", "4e", 0, 0.3755, 0.25], ["Cu", "4a", 0, 0, 0], ["Cu", "4c", 0.25, 0.25, 0], ["O", "8f", 0.1516, 0.1777, 0.1869], ["O", "8f", 0.2168, 0.4242, 0.1031]], "relaxed_in": "r²SCAN", "starting_structure": "a calculated one from the Materials Project"}, "ground_state": {"method": "r²SCAN", "program": "our DFT code", "energy_above_hull_meV_per_atom": 0, "band_gap_eV": 0.42, "magnetic_order_without_4f_moments": "antiferromagnetic"}, "notes_on_the_results": {"notes": ["The remaining notes are on the crystal's structure and ground state.", "An estimate puts this formula's other structure higher. It rests on a stored DFT result in VASP's r²SCAN, shifted by a fit to the scale of our DFT code's r²SCAN. Only the shift depends on a structure that a learned potential relaxed."]}, "run_times": {"this_property": ["Our DFT code, HSE06 single point with band energies (14 atoms, 48 k-points, bands at 5 k-points, spin-polarised): 4.2 min on 16 vCPUs (Intel Xeon)."]}}